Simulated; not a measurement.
{"formula": "Mn2Zr3Se8", "space_group": "C2/m", "property": "magnetic ground state among collinear orders", "method": {"name": "r²SCAN+rVV10", "program": "dft", "known_error": "On insulators without a U in our tests, it told rightly whether a magnet has a net moment or is an antiferromagnet in 124 of 135, missed measured ordered moments by 0.4 μB on average, and gave an order to 9 of 22 that really have none. Its competing phases and elements may have used one too. Put on one zero, their energies agreed within 0.13 meV per atom in nine of ten, but about one magnetic run in fifty ended in another state."}, "notes": ["The moments are spins alone, and a site's is that within a sphere whose radius is about 0.4 of its atom's shortest bond.", "Without a U, the gap in r²SCAN+rVV10 of a compound with moments on an open d shell can be several times too narrow."], "caution": "Some of these results are doubtful; see the notes after them.", "values": {"magnetic_order": "antiferromagnetic", "kind_of_order_is_decided_in_this_method": true, "net_moment_μB_per_formula_unit": 0.0, "site_moments_μB": {"Mn": [4.32, -4.32]}, "list_of_orders": [{"order": "the ground state's order (spins opposed in all of the Mn–Mn pairs at 3.83 Å, none at 6.55 Å and all at 6.62 Å)", "energy_meV_per_magnetic_atom": -17.6}, {"order": "spins opposed in none of the Mn–Mn pairs at 3.83 Å, all at 6.55 Å and none at 6.62 Å", "energy_meV_per_magnetic_atom": -16.2}, {"order": "spins opposed in half of the Mn–Mn pairs at 3.83 Å, none at 6.55 Å and none at 6.62 Å", "energy_meV_per_magnetic_atom": -14.1}, {"order": "spins opposed in all of the Mn–Mn pairs at 3.83 Å, none at 6.55 Å and none at 6.62 Å", "energy_meV_per_magnetic_atom": -13.7}, {"order": "parallel spins", "energy_meV_per_magnetic_atom": 0}]}, "structure": {"cell": {"a": 13.296, "b": 7.658, "c": 6.62, "beta": 110.38}, "sites": [["Mn", "4i", 0.2524, 0, 0.4919], ["Zr", "2a", 0, 0, 0], ["Zr", "4h", 0, 0.2607, 0.5], ["Se", "4i", 0.1245, 0, 0.7567], ["Se", "4i", 0.3741, 0, 0.2542], ["Se", "8j", 0.125, 0.2455, 0.2543]], "relaxed_in": "r²SCAN+rVV10", "starting_structure": "a calculated one from the Alexandria database"}, "ground_state": {"method": "r²SCAN+rVV10", "program": "dft", "energy_above_hull_meV_per_atom": 51}, "notes_on_the_results": {"notes": ["By their coarse meshes of k-points, the list's energies can be several meV off.", "The crystal's relaxation moved far from the starting structure.", "Spins are opposed in all of the Mn–Mn pairs at 3.83 Å.", "This is the lowest state found from 17 collinear starts. The list's distances and energies, per Mn, are from rougher runs with fewer k-points, on the structure relaxed from parallel spins. With the full k-points, and relaxed only where that promised a gain, this state lies 17.3 meV per Mn below parallel spins. Relaxing this order promised next to no gain, so its structure is the one to which the parallel start relaxed. The list leaves out further states, from −11.9 up."]}}